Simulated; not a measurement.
{"formula": "CsNpPuCl6", "space_group": "P-31c", "property": "magnetic ordering temperature, exchange couplings and magnons", "method": {"name": "r²SCAN+U (U = 1 eV on Np and 1 eV on Pu) fit to collinear orders' energies, with a classical Monte Carlo", "program": "The DFT code and UppASD 6.0.2", "known_error": "Our tests had too few crystals with such spins to give its error."}, "notes": ["These values belong to the calculated collinear order, which may well not be the real one, and another order would have others.", "Because of the f moments of Np and Pu, none of the figures below is given as a value.", "The couplings are from the energies of collinear orders, with the relaxed crystal held. 12 runs were made, in cells of up to 36 atoms. The k-meshes have 16 to 32 points.", "The Curie–Weiss temperature is much rougher than an ordering temperature, and can have the wrong sign where couplings compete.", "With a U the couplings and magnons may still be too strong. Classical spins order too low, which can hide that in the temperature.", "The remaining notes are on the crystal's structure and ground state.", "The ground state's moments on neptunium and plutonium are the spins alone, without the orbital moments that spin–orbit coupling brings. The real moments on neptunium and plutonium, and their order, may be quite different, or they may vanish.", "With spin–orbit coupling a gap in r²SCAN+U is usually too narrow, so it needn't be nearer the real one than the gap without.", "r²SCAN+U can choose the wrong magnetic order, or give one to a crystal that really has none."], "caution": "Some of these results are doubtful; see the notes after them.", "values": {"curie_temperature_K": null}, "structure": {"cell": {"a": 7.407, "c": 14.879}, "sites": [["Cs", "2b", 0, 0, 0], ["Np", "2c", "1/3", "2/3", 0.25], ["Pu", "2d", "2/3", "1/3", 0.25], ["Cl", "12i", 0.0095, 0.3835, 0.1427]], "relaxed_in": "r²SCAN+U (U = 1 eV on Np and 1 eV on Pu)", "starting_structure": "a calculated one from the Alexandria database"}, "ground_state": {"method": "r²SCAN+U", "program": "dft", "energy_above_hull_meV_per_atom": 44, "magnetic_order": "ferromagnetic", "kind_of_order_is_decided_in_this_method": false}, "notes_on_the_results": {"notes": ["They are fitted to E = −Σ J e·e over pairs of unit vectors, so a positive J favours parallel spins. There are 7 couplings, out to 8.6 Å, which take in those of longer bonds. Of the couplings, 3 are too small to tell from none, and taken as none. The fit misses the energies by 1.0 meV per spin, where those energies span 35 meV per spin. So large a misfit could hide weak couplings that matter, so the results are rough. The spins are Np 4.0 and Pu 6.0 μB, by the orders' net moments. Spin–orbit coupling is left out, and the functional describes the f moments of Np and Pu badly, so what follows may be far from the truth.", "The chief couplings in meV, each with the first atom's number of such neighbours: Np–Pu +9.4 (3 at 4.28 Å), +1.8 (3 at 8.55 Å); Np–Np −1.9 (6 at 7.41 Å); Pu–Pu −1.4 (6 at 7.41 Å).", "All of one atom's couplings add up to: Np +22.1, Pu +25.5 meV.", "In the model this order is stable against every small turn, so no spiral, canting or other order lies lower.", "In a classical Monte Carlo (UppASD) it orders at 30 K, against 92 K in mean field. In one direction its order has next to no stiffness, since its layers or chains are hardly coupled or since couplings cancel, and a lone layer or chain of such spins never quite orders. So the Monte Carlo's figure is only an estimate: the temperature at which the order spreads across the finite sample that was simulated, or across one of its layers. Whether and where the real crystal orders would depend on its anisotropy and on quantum fluctuations, which are left out. The Curie–Weiss temperature is +84 K for these classical spins.", "Magnons, by UppASD's linear spin-wave theory without anisotropy: their band is 28 meV wide, and some spins twist almost freely, at least in one direction, so no stiffness is given for the long waves.", "With the same couplings, quantum spins that all had one S would have mean-field and Curie–Weiss temperatures (S + 1)/S times as large as these classical ones. But the model's moments differ in size, and if the real spins do too, no such factor holds.", "The remaining notes are on the crystal's structure and ground state.", "The lowest calculated mixture of competing phases rests on the fitted energy of Np, with which that metal's compounds can be off by 1 eV for each of its atoms. Alloys and other metal-rich compounds of Np are left out in r²SCAN+U, and one of them might lower the mixture.", "The magnetic order is undecided, since the lowest states are too close to rank with confidence."]}, "run_times": {"this_property": ["r²SCAN+U single point, 5 runs (18 atoms, 32 k-points, spin-polarised): 61 to 87 s each on 4 vCPUs (AMD EPYC), summing to 6.3 min.", "r²SCAN+U single point, 7 runs (36 atoms, 16 k-points, spin-polarised): 1.7 to 31 min each on 16 vCPUs, summing to 67 min.", "UppASD, classical Heisenberg Monte Carlo temperature scan with the model's ground state and spin waves (4 spins and 24 couplings per cell, supercells of some thousands of spins): 30 s on 16 vCPUs (Intel Xeon).", "Together these used 18 vCPU-hours."]}}